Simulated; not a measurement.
{"series": "A free film of Hf0.5Zr0.5O2, 6 layers of cations thick, with 4 in each, at its crystal's own lattice, with 2 × (H2O taken up) on each face of the cell, doped with 1 × (1 Ti for Hf) in the cell", "what_changes": "the phase and its face", "about": "These values are gathered from the members' own records, and the series may have further members that aren't given here. A pair of members is compared in the methods that have both. The methods disagree on it if two put it in opposite orders, each by more than any stated margin, and it's otherwise too close to tell if one is within that margin. Signs are counted likewise. A percentage is null where the mean size is within the margin. Agreement between methods doesn't show that they're right.", "quantities": [{"quantity": "the segregation energy from the middle to the top layer, in eV for each atom of the first-named dopant", "methods_and_checks": ["Single points, in VASP unless another code is named, on r²SCAN+rVV10 structures that the learned potential PET-MAD searched, at 0 K with static nuclei. One-shot HSE06 is HSE06's energy and levels on r²SCAN+rVV10's orbitals, without self-consistency. Each member is in the lowest form that was found to keep its phase and its dopants' depth, and their sites in those needn't be alike. r²SCAN+rVV10's segregation energies, against 4 estimated from annealed surfaces (Y in ZrO2 and Al2O3, Ca in MgO and Mg in Al2O3): 143% off on average (our mark is 50%), and 3 are too large in size; 4 of 4 have the right sign. This missed our marks. Their trends across dopants, and the solution energies, are unchecked. A search with twice the effort, from another seed, found a lower form, by over 0.05 eV a cell, in 3 of 35 of the dopants' depths that keep their phase. The largest gain was 1.05 eV a cell, or 70% of their mean solution energy."], "members": [{"member": "monoclinic (P2₁/c), (-111)", "r²SCAN+rVV10": -0.181, "r²SCAN": -0.166, "PBEsol": -0.155, "LDA": -0.154, "one-shot HSE06": -0.148}, {"member": "tetragonal (P4₂/nmc), (101)", "note": "Its record lists doubts.", "r²SCAN+rVV10": -0.332, "r²SCAN": -0.371, "PBEsol": -0.19, "LDA": 0.006, "one-shot HSE06": -0.359}], "agreement": {"margin": 0.03, "all methods": {"on_each_member's_sign": {"agree": 1, "disagree": 0, "too_close_to_tell": 1}, "on_each_pair's_order": {"agree": 0, "disagree": 1}}, "r²SCAN against r²SCAN+rVV10": {"on_each_member's_sign": {"agree": 2, "disagree": 0}, "on_each_pair's_order": {"agree": 1, "disagree": 0}, "mean_difference": -0.012, "mean_absolute_difference_as_percent_of_the_mean_size": 10.5, "mean_absolute_difference_in_changes_between_members_as_percent_of_their_mean_size": 35.8}, "PBEsol against r²SCAN+rVV10": {"on_each_member's_sign": {"agree": 2, "disagree": 0}, "on_each_pair's_order": {"agree": 1, "disagree": 0}, "mean_difference": 0.084, "mean_absolute_difference_as_percent_of_the_mean_size": 32.7, "mean_absolute_difference_in_changes_between_members_as_percent_of_their_mean_size": 76.8}, "LDA against r²SCAN+rVV10": {"on_each_member's_sign": {"agree": 1, "disagree": 0, "too_close_to_tell": 1}, "on_each_pair's_order": {"agree": 0, "disagree": 1}, "mean_difference": 0.182, "mean_absolute_difference_as_percent_of_the_mean_size": 71.2, "mean_absolute_difference_in_changes_between_members_as_percent_of_their_mean_size": 206.0}, "one-shot HSE06 against r²SCAN+rVV10": {"on_each_member's_sign": {"agree": 2, "disagree": 0}, "on_each_pair's_order": {"agree": 1, "disagree": 0}, "mean_difference": 0.003, "mean_absolute_difference_as_percent_of_the_mean_size": 11.7, "mean_absolute_difference_in_changes_between_members_as_percent_of_their_mean_size": 39.7}}}, {"quantity": "the segregation energy from the middle to the second layer, in eV for each atom of the first-named dopant", "methods_and_checks": ["Single points, in VASP unless another code is named, on r²SCAN+rVV10 structures that the learned potential PET-MAD searched, at 0 K with static nuclei. One-shot HSE06 is HSE06's energy and levels on r²SCAN+rVV10's orbitals, without self-consistency. Each member is in the lowest form that was found to keep its phase and its dopants' depth, and their sites in those needn't be alike. r²SCAN+rVV10's segregation energies, against 4 estimated from annealed surfaces (Y in ZrO2 and Al2O3, Ca in MgO and Mg in Al2O3): 143% off on average (our mark is 50%), and 3 are too large in size; 4 of 4 have the right sign. This missed our marks. Their trends across dopants, and the solution energies, are unchecked. A search with twice the effort, from another seed, found a lower form, by over 0.05 eV a cell, in 3 of 35 of the dopants' depths that keep their phase. The largest gain was 1.05 eV a cell, or 70% of their mean solution energy."], "members": [{"member": "monoclinic (P2₁/c), (-111)", "r²SCAN+rVV10": -0.016, "r²SCAN": 0.001, "PBEsol": -0.004, "LDA": -0.031, "one-shot HSE06": 0.004}, {"member": "tetragonal (P4₂/nmc), (101)", "note": "Its record lists doubts.", "r²SCAN+rVV10": -0.169, "r²SCAN": -0.184, "PBEsol": -0.144, "LDA": -0.089, "one-shot HSE06": -0.181}], "agreement": {"margin": 0.03, "all methods": {"on_each_member's_sign": {"agree": 1, "disagree": 0, "too_close_to_tell": 1}, "on_each_pair's_order": {"agree": 1, "disagree": 0}}, "r²SCAN against r²SCAN+rVV10": {"on_each_member's_sign": {"agree": 1, "disagree": 0, "too_close_to_tell": 1}, "on_each_pair's_order": {"agree": 1, "disagree": 0}, "mean_difference": 0.001, "mean_absolute_difference_as_percent_of_the_mean_size": 17.3, "mean_absolute_difference_in_changes_between_members_as_percent_of_their_mean_size": 20.9}, "PBEsol against r²SCAN+rVV10": {"on_each_member's_sign": {"agree": 1, "disagree": 0, "too_close_to_tell": 1}, "on_each_pair's_order": {"agree": 1, "disagree": 0}, "mean_difference": 0.0185, "mean_absolute_difference_as_percent_of_the_mean_size": 20.0, "mean_absolute_difference_in_changes_between_members_as_percent_of_their_mean_size": 8.5}, "LDA against r²SCAN+rVV10": {"on_each_member's_sign": {"agree": 1, "disagree": 0, "too_close_to_tell": 1}, "on_each_pair's_order": {"agree": 1, "disagree": 0}, "mean_difference": 0.0325, "mean_absolute_difference_as_percent_of_the_mean_size": 51.4, "mean_absolute_difference_in_changes_between_members_as_percent_of_their_mean_size": 62.1}, "one-shot HSE06 against r²SCAN+rVV10": {"on_each_member's_sign": {"agree": 1, "disagree": 0, "too_close_to_tell": 1}, "on_each_pair's_order": {"agree": 1, "disagree": 0}, "mean_difference": 0.004, "mean_absolute_difference_as_percent_of_the_mean_size": 17.3, "mean_absolute_difference_in_changes_between_members_as_percent_of_their_mean_size": 20.9}}}, {"quantity": "the segregation energy from the second to the top layer, in eV for each atom of the first-named dopant", "methods_and_checks": ["Single points, in VASP unless another code is named, on r²SCAN+rVV10 structures that the learned potential PET-MAD searched, at 0 K with static nuclei. One-shot HSE06 is HSE06's energy and levels on r²SCAN+rVV10's orbitals, without self-consistency. Each member is in the lowest form that was found to keep its phase and its dopants' depth, and their sites in those needn't be alike. r²SCAN+rVV10's segregation energies, against 4 estimated from annealed surfaces (Y in ZrO2 and Al2O3, Ca in MgO and Mg in Al2O3): 143% off on average (our mark is 50%), and 3 are too large in size; 4 of 4 have the right sign. This missed our marks. Their trends across dopants, and the solution energies, are unchecked. A search with twice the effort, from another seed, found a lower form, by over 0.05 eV a cell, in 3 of 35 of the dopants' depths that keep their phase. The largest gain was 1.05 eV a cell, or 70% of their mean solution energy."], "members": [{"member": "monoclinic (P2₁/c), (-111)", "r²SCAN+rVV10": -0.164, "r²SCAN": -0.167, "PBEsol": -0.151, "LDA": -0.123, "one-shot HSE06": -0.152}, {"member": "tetragonal (P4₂/nmc), (101)", "note": "Its record lists doubts.", "r²SCAN+rVV10": -0.163, "r²SCAN": -0.187, "PBEsol": -0.046, "LDA": 0.095, "one-shot HSE06": -0.178}], "agreement": {"margin": 0.03, "all methods": {"on_each_member's_sign": {"agree": 1, "disagree": 1}, "on_each_pair's_order": {"agree": 0, "disagree": 0, "too_close_to_tell": 1}}, "r²SCAN against r²SCAN+rVV10": {"on_each_member's_sign": {"agree": 2, "disagree": 0}, "on_each_pair's_order": {"agree": 0, "disagree": 0, "too_close_to_tell": 1}, "mean_difference": -0.0135, "mean_absolute_difference_as_percent_of_the_mean_size": 8.3, "mean_absolute_difference_in_changes_between_members_as_percent_of_their_mean_size": null}, "PBEsol against r²SCAN+rVV10": {"on_each_member's_sign": {"agree": 2, "disagree": 0}, "on_each_pair's_order": {"agree": 0, "disagree": 0, "too_close_to_tell": 1}, "mean_difference": 0.065, "mean_absolute_difference_as_percent_of_the_mean_size": 39.8, "mean_absolute_difference_in_changes_between_members_as_percent_of_their_mean_size": null}, "LDA against r²SCAN+rVV10": {"on_each_member's_sign": {"agree": 1, "disagree": 1}, "on_each_pair's_order": {"agree": 0, "disagree": 0, "too_close_to_tell": 1}, "mean_difference": 0.15, "mean_absolute_difference_as_percent_of_the_mean_size": 91.4, "mean_absolute_difference_in_changes_between_members_as_percent_of_their_mean_size": null}, "one-shot HSE06 against r²SCAN+rVV10": {"on_each_member's_sign": {"agree": 2, "disagree": 0}, "on_each_pair's_order": {"agree": 0, "disagree": 0, "too_close_to_tell": 1}, "mean_difference": -0.0015, "mean_absolute_difference_as_percent_of_the_mean_size": 8.3, "mean_absolute_difference_in_changes_between_members_as_percent_of_their_mean_size": null}}}, {"quantity": "the solution energy in the middle, against the dopants' and the host's own compounds, in eV for each atom of the first-named dopant", "methods_and_checks": ["Single points, in VASP unless another code is named, on r²SCAN+rVV10 structures that the learned potential PET-MAD searched, at 0 K with static nuclei. One-shot HSE06 is HSE06's energy and levels on r²SCAN+rVV10's orbitals, without self-consistency. Each member is in the lowest form that was found to keep its phase and its dopants' depth, and their sites in those needn't be alike. r²SCAN+rVV10's segregation energies, against 4 estimated from annealed surfaces (Y in ZrO2 and Al2O3, Ca in MgO and Mg in Al2O3): 143% off on average (our mark is 50%), and 3 are too large in size; 4 of 4 have the right sign. This missed our marks. Their trends across dopants, and the solution energies, are unchecked. A search with twice the effort, from another seed, found a lower form, by over 0.05 eV a cell, in 3 of 35 of the dopants' depths that keep their phase. The largest gain was 1.05 eV a cell, or 70% of their mean solution energy."], "members": [{"member": "monoclinic (P2₁/c), (-111)", "r²SCAN+rVV10": 0.346, "r²SCAN": 0.346, "PBEsol": 0.303, "LDA": 0.345, "one-shot HSE06": 0.412}, {"member": "tetragonal (P4₂/nmc), (101)", "note": "Its record lists doubts.", "r²SCAN+rVV10": 0.175, "r²SCAN": 0.19, "PBEsol": 0.144, "LDA": 0.111, "one-shot HSE06": 0.237}], "agreement": {"margin": 0.03, "all methods": {"on_each_member's_sign": {"agree": 2, "disagree": 0}, "on_each_pair's_order": {"agree": 1, "disagree": 0}}, "r²SCAN against r²SCAN+rVV10": {"on_each_member's_sign": {"agree": 2, "disagree": 0}, "on_each_pair's_order": {"agree": 1, "disagree": 0}, "mean_difference": 0.0075, "mean_absolute_difference_as_percent_of_the_mean_size": 2.9, "mean_absolute_difference_in_changes_between_members_as_percent_of_their_mean_size": 8.8}, "PBEsol against r²SCAN+rVV10": {"on_each_member's_sign": {"agree": 2, "disagree": 0}, "on_each_pair's_order": {"agree": 1, "disagree": 0}, "mean_difference": -0.037, "mean_absolute_difference_as_percent_of_the_mean_size": 14.2, "mean_absolute_difference_in_changes_between_members_as_percent_of_their_mean_size": 7.0}, "LDA against r²SCAN+rVV10": {"on_each_member's_sign": {"agree": 2, "disagree": 0}, "on_each_pair's_order": {"agree": 1, "disagree": 0}, "mean_difference": -0.0325, "mean_absolute_difference_as_percent_of_the_mean_size": 12.5, "mean_absolute_difference_in_changes_between_members_as_percent_of_their_mean_size": 36.8}, "one-shot HSE06 against r²SCAN+rVV10": {"on_each_member's_sign": {"agree": 2, "disagree": 0}, "on_each_pair's_order": {"agree": 1, "disagree": 0}, "mean_difference": 0.064, "mean_absolute_difference_as_percent_of_the_mean_size": 24.6, "mean_absolute_difference_in_changes_between_members_as_percent_of_their_mean_size": 2.3}}}, {"quantity": "the solution energy in the top layer, against the dopants' and the host's own compounds, in eV for each atom of the first-named dopant", "methods_and_checks": ["Single points, in VASP unless another code is named, on r²SCAN+rVV10 structures that the learned potential PET-MAD searched, at 0 K with static nuclei. One-shot HSE06 is HSE06's energy and levels on r²SCAN+rVV10's orbitals, without self-consistency. Each member is in the lowest form that was found to keep its phase and its dopants' depth, and their sites in those needn't be alike. r²SCAN+rVV10's segregation energies, against 4 estimated from annealed surfaces (Y in ZrO2 and Al2O3, Ca in MgO and Mg in Al2O3): 143% off on average (our mark is 50%), and 3 are too large in size; 4 of 4 have the right sign. This missed our marks. Their trends across dopants, and the solution energies, are unchecked. A search with twice the effort, from another seed, found a lower form, by over 0.05 eV a cell, in 3 of 35 of the dopants' depths that keep their phase. The largest gain was 1.05 eV a cell, or 70% of their mean solution energy."], "members": [{"member": "monoclinic (P2₁/c), (-111)", "r²SCAN+rVV10": 0.166, "r²SCAN": 0.179, "PBEsol": 0.148, "LDA": 0.191, "one-shot HSE06": 0.264}, {"member": "tetragonal (P4₂/nmc), (101)", "note": "Its record lists doubts.", "r²SCAN+rVV10": -0.156, "r²SCAN": -0.181, "PBEsol": -0.046, "LDA": 0.117, "one-shot HSE06": -0.121}], "agreement": {"margin": 0.03, "all methods": {"on_each_member's_sign": {"agree": 1, "disagree": 1}, "on_each_pair's_order": {"agree": 1, "disagree": 0}}, "r²SCAN against r²SCAN+rVV10": {"on_each_member's_sign": {"agree": 2, "disagree": 0}, "on_each_pair's_order": {"agree": 1, "disagree": 0}, "mean_difference": -0.006, "mean_absolute_difference_as_percent_of_the_mean_size": 11.8, "mean_absolute_difference_in_changes_between_members_as_percent_of_their_mean_size": 11.8}, "PBEsol against r²SCAN+rVV10": {"on_each_member's_sign": {"agree": 2, "disagree": 0}, "on_each_pair's_order": {"agree": 1, "disagree": 0}, "mean_difference": 0.046, "mean_absolute_difference_as_percent_of_the_mean_size": 39.8, "mean_absolute_difference_in_changes_between_members_as_percent_of_their_mean_size": 39.8}, "LDA against r²SCAN+rVV10": {"on_each_member's_sign": {"agree": 1, "disagree": 1}, "on_each_pair's_order": {"agree": 1, "disagree": 0}, "mean_difference": 0.149, "mean_absolute_difference_as_percent_of_the_mean_size": 92.5, "mean_absolute_difference_in_changes_between_members_as_percent_of_their_mean_size": 77.0}, "one-shot HSE06 against r²SCAN+rVV10": {"on_each_member's_sign": {"agree": 2, "disagree": 0}, "on_each_pair's_order": {"agree": 1, "disagree": 0}, "mean_difference": 0.0665, "mean_absolute_difference_as_percent_of_the_mean_size": 41.3, "mean_absolute_difference_in_changes_between_members_as_percent_of_their_mean_size": 19.6}}}, {"quantity": "the change in the top's vacuum level over the bottom's, with the dopants in the top layer, in eV", "methods_and_checks": ["Single points, in VASP unless another code is named, on r²SCAN+rVV10 structures that the learned potential PET-MAD searched, at 0 K with static nuclei. One-shot HSE06 is HSE06's energy and levels on r²SCAN+rVV10's orbitals, without self-consistency. Each member is in the lowest form that was found to keep its phase and its dopants' depth, and their sites in those needn't be alike. It hasn't been checked against measurements. A search with twice the effort, from another seed, found a lower form, by over 0.05 eV a cell, in 3 of 35 of the dopants' depths that keep their phase. The largest gain was 1.05 eV a cell, or 70% of their mean solution energy. With hydrogen on the faces, the levels depend on which of several nearly tied arrangements is lowest. In 33 of our first 94 watered films with several forms, those within 0.1 eV of each other differed by over 0.5 eV in the vacuum's step, and by up to 1.9 eV, or 30% of an ionisation energy. A doped film often has several nearly tied forms, and which is lowest can change the vacuum's step by 1 eV, or as much as its whole size."], "members": [{"member": "monoclinic (P2₁/c), (-111)", "r²SCAN+rVV10": 0.12, "r²SCAN": 0.12, "PBEsol": 0.11, "LDA": 0.11}, {"member": "tetragonal (P4₂/nmc), (101)", "note": "Its record lists doubts.", "r²SCAN+rVV10": -0.15, "r²SCAN": -0.15, "PBEsol": -0.12, "LDA": -0.13}], "agreement": {"margin": 0.05, "all methods": {"on_each_member's_sign": {"agree": 2, "disagree": 0}, "on_each_pair's_order": {"agree": 1, "disagree": 0}}, "r²SCAN against r²SCAN+rVV10": {"on_each_member's_sign": {"agree": 2, "disagree": 0}, "on_each_pair's_order": {"agree": 1, "disagree": 0}, "mean_difference": 0.0, "mean_absolute_difference_as_percent_of_the_mean_size": 0.0, "mean_absolute_difference_in_changes_between_members_as_percent_of_their_mean_size": 0.0}, "PBEsol against r²SCAN+rVV10": {"on_each_member's_sign": {"agree": 2, "disagree": 0}, "on_each_pair's_order": {"agree": 1, "disagree": 0}, "mean_difference": 0.01, "mean_absolute_difference_as_percent_of_the_mean_size": 14.8, "mean_absolute_difference_in_changes_between_members_as_percent_of_their_mean_size": 14.8}, "LDA against r²SCAN+rVV10": {"on_each_member's_sign": {"agree": 2, "disagree": 0}, "on_each_pair's_order": {"agree": 1, "disagree": 0}, "mean_difference": 0.005, "mean_absolute_difference_as_percent_of_the_mean_size": 11.1, "mean_absolute_difference_in_changes_between_members_as_percent_of_their_mean_size": 11.1}}}]}